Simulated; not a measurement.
{"formula": "NaBa2O", "space_group": "Cmme", "property": "orbital make-up of the electronic states", "method": {"name": "r²SCAN+rVV10, with Löwdin's projections of the states", "program": "our DFT code", "known_error": "In our tests on 61 crystals, our DFT code and VASP agreed within 0.05 eV on a centre and 1 point on a share nine times in ten, but another choice of orbitals often changes a share by 10 to 60% of itself, and typically moves a centre by 0.1 eV, or by 0.3 for an early metal's d and 0.7 for a metal's p."}, "notes": ["Our DFT code projects the states on free atoms' orbitals, made orthogonal by Löwdin's method, and our own script averages over energy, so counts and shares are approximate.", "A shell's centre is the mean energy of the middle 80% of its filled states, over all its element's atoms, and its marks are the means around their 10% and 90% points. Its count includes its share of the bonds, so a formally empty shell has one too.", "What a shell has below the lowest energy that is counted, as in the 2s bands of N, O and F, is left out, so its count can be short.", "Energies are from the Fermi level, and states are counted down to −12 eV, or −17 for Ba 5p. A shell may have gaps between its marks, so its centre is a mean and needn't be a level. Weight in a distant band can pull a mark far out, and the centre too.", "Densities of states are of both spins, and are converged to about 5%, except beside narrow peaks and in dips. Those at the Fermi level are averaged over about 0.1 eV, so beside a steep edge they take in its tail.", "The empty d shell of Ba is projected on for the shares, and not for the counts.", "The d shell of Ba is wide enough to take in part of the neighbours' states, so its weight at the Fermi level can be too high.", "These states are calculated without spin–orbit coupling, which would split Ba 5p."], "caution": "Some of these results are doubtful; see the notes after them.", "structure": {"cell": {"a": 6.554, "b": 15.294, "c": 7.083}, "sites": [["Na", "4g", 0, 0.25, 0.3226], ["Ba", "8m", 0, 0.0863, 0.811], ["O", "4a", 0.25, 0, 0]], "relaxed_in": "r²SCAN+rVV10", "starting_structure": "a calculated one from the Materials Project"}, "values": {"filled_shells": {"Ba 5p": {"electrons_per_atom": 5.9, "centre_eV": -14.06, "lower_mark_eV": -14.4, "upper_mark_eV": -13.4}, "O 2p": {"electrons_per_atom": 5.2, "centre_eV": -3.81, "lower_mark_eV": -3.9, "upper_mark_eV": -3.7}}, "states_at_the_fermi_level_per_eV_per_atom": 0.49, "mean_states_per_eV_per_atom_in_ranges_from_the_fermi_level": {"−1.5 to 0 eV": 0.4, "−0.3 to 0 eV": 0.55, "0 to 0.3 eV": 0.5, "0 to 1.5 eV": 0.8}, "shares_at_the_fermi_level_percent": {"Ba 5d": 51, "O 2p": 2, "the rest": 47}, "states_at_the_fermi_level_per_eV_per_atom_of_its_element": {"Ba 5d": 0.5, "O 2p": 0.042}}, "ground_state": {"method": "r²SCAN+rVV10", "program": "our DFT code", "energy_above_hull_meV_per_atom": 0, "magnetic_order": "none"}, "notes_on_the_results": {"notes": ["Within 1.5 eV of the Fermi level the density of states, per eV and atom and averaged over about 0.1 eV, is highest (1.11) at +1.15 eV. It stays above half of that from +0.23 to +1.48 eV. Within 1.5 eV of the Fermi level it is lowest (0.24) at −1.20 eV.", "The rest of the states lies in shells that aren't named, such as most elements' outer s, or in no orbital, as between the atoms. At the Fermi level it is so large that the named shells are a poor description. Most metals' empty p shells aren't projected on, so their neighbours' counts and shares take in part of that weight."]}, "run_times": {"this_property": ["Our DFT code, r²SCAN+rVV10 single point with density of states, 2 runs (8 atoms, 180 k-points, 1,210-point k-mesh for the density of states): 28 to 29 s each on 16 vCPUs.", "Of these, the runs added for the analysis of the shells (methods run: r²SCAN+rVV10) used 7.7 vCPU-minutes.", "Of these, the runs added for the analysis of the Fermi level (methods run: r²SCAN+rVV10) used 7.5 vCPU-minutes.", "A calculation may also rest on runs that weren't added for it."]}}